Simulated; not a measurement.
{"fragment": "C", "formula": "C", "covered_by": "O*, 10 in the cell, or 9.7 a nm²", "face": "Ir(111)", "about": "Part of a network of reactions for the thermal atomic layer deposition of Ir on itself. The slab was cut from the crystal at rev-vdW-DF2's lattice (a = 3.859 Å), and is 11.1 Å thick, with its lowest 67% of atoms held. In rev-vdW-DF2's tests of this slab with Cl, CO and an adatom, a finer k-mesh than the energies' moved an energy of adsorption by up to 0.02 eV (1.0%), a wider cell (where the site was the same) by 0.05 eV (2.3%), and more held layers by 0.06 eV (2.9%), where the percentages are of those energies' mean size.", "method": "Plane-wave PAW DFT in our DFT code. rev-vdW-DF2 made the structures and vibrations, from starts that learned potentials proposed, and r²SCAN+rVV10, optB88-vdW and RPBE are single points on those structures. optB88-vdW is close kin to rev-vdW-DF2, so their agreement shows little. RPBE has no dispersion, so it binds large fragments too weakly, to the slab and to each other. A star marks what is adsorbed. Energies are electronic, with no zero-point energy unless they say so. PET-MAD ran with D3 dispersion. The slab is Ir96, with its lowest 64 atoms held, in a cell of 1.03 nm² by 25 Å, with a dipole correction. Its k-mesh is 2×2 shifted for structures and 3×3 shifted for energies, which are extrapolated from a Gaussian smearing of 0.2 eV. Each energy had a search for lower electronic states. rev-vdW-DF2's also tested for a magnet, and the other methods have spin only where it found one. In a bond or a structure the slab's atoms are marked (s) and the layer's (l), and z is from the slab's highest atom under the layer alone. Atoms count as bonded within 1.22 times the sum of their covalent radii plus 0.1 Å, and hollows of different stacking aren't told apart. Wavenumbers are with the slab held still, so by the reduced mass the stretch of a bond to one of its atoms is too low, by up to about half where that atom is much the lighter. The layer is held still too, so the stretch of a heavy atom's bond to one of its light atoms can be several times too low. The layer's copies are spectators, and whatever the equation names is added to them. Every structure has that same count, which stay whole on the slab but are arranged anew, and its energy is taken against the layer alone, as its own search arranged it, which needn't be the lowest way. What is added can squeeze the spectators into the rest of a small cell, which can cost more than on a wide face at this coverage. Only a metal atom that is added, bare or in a complex, may bond to spectators, and not if one of its ligands is their like. Any other bond to one counts as another species, and so as another step. Whether such a layer would form, or last at a process's temperature, isn't tested here.", "the_layer_alone_in_rev-vdW-DF2": {"copies_by_their_bonds": {"O to 3 Ir": 10}}, "known_errors": ["Against 9 binding energies of H, O and small molecules on Ru, Rh and Ir, derived from measurements, the mean absolute error was 0.33 eV (29% of the mean size) in rev-vdW-DF2, 0.49 (43%) in r²SCAN+rVV10, 0.33 (29%) in optB88-vdW and 0.29 (25%) in RPBE. In rev-vdW-DF2, all of them were too strong. RPBE's error is mostly that of NH₃ and two alkanes, which it binds too weakly or not at all. In rev-vdW-DF2, 7 differences between them of over 0.2 eV (0.61 on average) were 25% off, and 100% had the right sign. So rev-vdW-DF2 missed our pass mark (0.2 eV and 25%, with differences under 50% off and 85% right in sign). Trends between faces are barely tested. No measured case had a halogen, a precursor or a large ligand, or was on Mo or a compound.", "That check is of clean faces. Among spectators only two values were checked, water's binding among O on Ru and CO's barrier to burning among O on Rh (with 0.44 of a layer, against the measured 0.5), and the mean absolute error was 0.18 eV (20% of the mean size) in rev-vdW-DF2, 0.33 (37%) in r²SCAN+rVV10, 0.18 (21%) in optB88-vdW and 0.27 (30%) in RPBE. These are too few for a pass.", "A lower arrangement may exist. A fragment that is no step's reactant has seldom had such a start.", "Of 161 random states and tops on covered faces, a search twice as long from another seed found one lower by over 0.1 eV for 29 (18%), by 1.12 eV at most, and only a higher one for 25. It found one for 1 of the 2 that had none.", "In 14 random cases with no spin in the narrower cells, VASP's r²SCAN+rVV10 gave the saddles' heights over their two ends within 0.008 eV of this program's on average (1.0% of their mean size), and 0.04 eV at worst."], "search": "The learned potential PET-MAD relaxed 72 starts, and then 32 changes to the lowest. Some were set aside, as a spectator rose out of contact with the slab (12 starts). Another learned potential relaxed the lowest again. DFT relaxed 4 of the proposed structures.", "reaction": "CH4(g) → C* + 2 H2(g)", "its_energy_eV": {"covered": {"rev-vdW-DF2": 3.07, "r²SCAN+rVV10": 3.16, "optB88-vdW": 3.2, "RPBE": 3.48, "range": "0.41 eV, 13% of their mean size (0.13 eV without RPBE)", "signs": "agree"}, "clean": {"rev-vdW-DF2": 1.38, "r²SCAN+rVV10": 1.4, "optB88-vdW": 1.46, "RPBE": 1.74}}, "rise_from_the_clean_face_eV": {"rev-vdW-DF2": 1.69, "r²SCAN+rVV10": 1.75, "optB88-vdW": 1.74, "RPBE": 1.74, "range": "0.06 eV, 3% of their mean size (0.06 eV without RPBE)", "signs": "agree"}, "in_rev-vdW-DF2": {"bonded": "C to 3 Ir", "bonded_on_the_clean_face": "C to 3 Ir", "bonds_to_the_slab_Å": {"C1–Ir(s)": [1.91, 1.96, 1.96]}, "bader_charge_e": -0.38, "work_function_eV": {"the_layer_alone": 6.36, "with_it": 6.42}, "wavenumbers_cm-1": "502 537 618", "to_the_nearest_spectators_Å": ["C1–O(l) 3.21", "C1–O(l) 3.21", "C1–O(l) 4.04"], "structure_Å": "C1 0.00 0.00 1.05; Ir(s) -1.33 -0.76 -0.09; Ir(s) 1.46 -0.74 -0.04; Ir(s) 0.09 1.63 -0.03; O(l) 2.81 -1.54 1.26; O(l) 0.06 3.20 1.26; O(l) -1.23 -3.84 1.27"}, "run_times": ["a search for a fragment's layers with the learned potential PET-MAD (114 atoms): 1,346 s on 16 vCPUs (AMD EPYC).", "anneals by molecular dynamics, and relaxations with a learned potential, and not DFT (106 atoms): 139 s on one shared H100.", "relaxations with a learned potential, and not DFT, 2 runs (106 to 107 atoms): 1 to 2 s each on one shared H100.", "rev-vdW-DF2 relaxation of a slab in our DFT code, 9 runs (106 to 107 atoms): 68 to 274 s each on 16 vCPUs (AMD EPYC, Intel Xeon).", "rev-vdW-DF2 single point on a slab in our DFT code, with a search for lower electronic states, 4 runs (106 to 107 atoms): 42 to 615 s each on 16 vCPUs (AMD EPYC).", "a search for a fragment's poses with the learned potential PET-MAD (97 atoms): 49 s on 16 vCPUs (AMD EPYC).", "a search for a fragment's poses among spectators with the learned potential PET-MAD (107 atoms): 219 s on 16 vCPUs (AMD EPYC).", "r²SCAN+rVV10 single point on a slab in our DFT code, with a search for lower electronic states, 2 runs (106 to 107 atoms): 212 to 1,262 s each on 16 vCPUs (AMD EPYC, Intel Xeon).", "optB88-vdW single point on a slab in our DFT code, with a search for lower electronic states, 2 runs (106 to 107 atoms): 56 to 119 s each on 16 vCPUs (AMD EPYC).", "RPBE single point on a slab in our DFT code, with a search for lower electronic states, 2 runs (106 to 107 atoms): 52 to 78 s each on 16 vCPUs (AMD EPYC, Intel Xeon).", "rev-vdW-DF2 force constants of an adsorbate by finite differences in our DFT code (107 atoms): 266 s on 16 vCPUs (Intel Xeon)."]}